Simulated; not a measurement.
{"formula": "P2Te4O13", "space_group": "P2_1/c", "property": "electronic permittivity and Born charges", "method": {"name": "HSE06 perturbation theory, with the ions held, on the structure from r²SCAN+rVV10", "program": "dft", "known_error": "In our tests of HSE06 on 19 crystals without moments, the electronic permittivity was typically 2% from the measured one, and at worst 35% too low."}, "notes": ["The indices and the reflectance, at normal incidence, hold well below the gap and above the vibrations, and the polarisability is by Clausius and Mossotti's relation. A single permittivity is a mean over directions, and the single index and the reflectance follow from the mean electronic permittivity. The principal indices are listed lowest first, and the birefringence is their spread.", "Tensors have x along a and y in the plane of a and b, and a Born tensor is that of the atom at its site's listed position, with a row for each direction of the field. An element's sites are numbered in the structure's order.", "The structure's stability wasn't tested in HSE06.", "The values leave out spin–orbit coupling.", "The remaining notes are on the crystal's structure and ground state.", "The gap in r²SCAN+rVV10 is typically 20 to 30% too narrow, by our tests."], "values": {"electronic_permittivity": 3.91, "refractive_index": 1.98, "principal_refractive_indices": [1.958, 1.974, 1.998], "birefringence": 0.04, "reflectance_below_the_gap": 0.108, "electronic_polarisability_Å3_per_formula_unit": 30.5, "electronic_permittivity_tensor": [[3.93, 0, -0.08], [0, 3.9, 0], [-0.08, 0, 3.89]], "born_charges_e": [{"site": "P1", "mean": 4.12, "tensor": [[3.44, 0.06, 0.06], [-0.16, 4.8, -0.55], [-0.52, 0.31, 4.13]]}, {"site": "P2", "mean": 4.07, "tensor": [[3.5, -0.57, -0.37], [0.57, 4.65, -0.53], [-0.77, 0.32, 4.05]]}, {"site": "Te1", "mean": 5.05, "tensor": [[4.21, 0.04, 0.19], [1.25, 4.95, -0.73], [-0.22, -0.06, 6.0]]}, {"site": "Te2", "mean": 4.99, "tensor": [[4.76, 0.19, 0.15], [0.83, 5.23, 0.67], [0.33, 0.8, 4.98]]}, {"site": "Te3", "mean": 4.88, "tensor": [[5.86, -0.06, -0.6], [0.18, 4.94, -1.23], [-0.5, -0.32, 3.83]]}, {"site": "Te4", "mean": 5.01, "tensor": [[5.53, -0.35, -0.53], [-0.8, 4.59, 1.39], [-0.05, 0.12, 4.92]]}, {"site": "O1", "mean": -2.34, "tensor": [[-2.17, -0.02, 0.15], [-0.04, -2.17, -1.1], [0.1, -1.28, -2.68]]}, {"site": "O2", "mean": -2.16, "tensor": [[-0.98, 0.01, 0.26], [0.86, -2.81, -1.62], [1.11, -1.42, -2.7]]}, {"site": "O3", "mean": -2.41, "tensor": [[-1.84, -0.2, 0.15], [-0.36, -2.69, 1.11], [0.55, 1.75, -2.71]]}, {"site": "O4", "mean": -2.24, "tensor": [[-1.92, 0.82, -0.06], [1.02, -2.91, -1.08], [0.03, -0.82, -1.88]]}, {"site": "O5", "mean": -1.9, "tensor": [[-1.35, 0.17, 0.18], [-0.33, -2.23, -1.23], [-0.26, -1.2, -2.13]]}, {"site": "O6", "mean": -1.97, "tensor": [[-2.67, 0.05, -1.22], [-0.11, -1.06, 0.05], [-1.27, 0.02, -2.19]]}, {"site": "O7", "mean": -2.3, "tensor": [[-2.59, 0.94, 0.21], [0.95, -2.43, 0.59], [0.85, 0.15, -1.88]]}, {"site": "O8", "mean": -2.12, "tensor": [[-2.29, -0.38, 0.15], [-0.2, -1.14, 0.18], [0.2, 0.43, -2.93]]}, {"site": "O9", "mean": -2.24, "tensor": [[-1.4, 0.23, -0.15], [0.46, -3.11, -1.76], [-0.07, -1.2, -2.23]]}, {"site": "O10", "mean": -1.93, "tensor": [[-2.81, 0.07, -1.21], [-0.03, -0.99, 0.2], [-0.96, -0.15, -1.99]]}, {"site": "O11", "mean": -2.09, "tensor": [[-2.28, 1.34, 1.3], [1.32, -2.67, -0.99], [0.57, -0.36, -1.31]]}, {"site": "O12", "mean": -2.11, "tensor": [[-2.7, 1.42, 0.2], [1.24, -2.13, -0.05], [0.42, -0.28, -1.49]]}, {"site": "O13", "mean": -2.3, "tensor": [[-2.3, -1.43, 1.15], [-1.43, -2.82, 1.13], [0.48, 0.2, -1.79]]}]}, "structure": {"cell": {"a": 11.198, "b": 4.645, "c": 22.442, "beta": 117.17}, "sites": [["P", "4e", 0.1365, 0.2425, 0.4426], ["P", "4e", 0.3025, 0.2184, 0.1775], ["Te", "4e", 0.0091, 0.6916, 0.8106], ["Te", "4e", 0.1821, 0.737, 0.5598], ["Te", "4e", 0.3491, 0.7009, 0.925], ["Te", "4e", 0.4778, 0.1979, 0.8491], ["O", "4e", 0.0113, 0.0642, 0.3982], ["O", "4e", 0.0414, 0.6677, 0.2346], ["O", "4e", 0.1057, 0.1291, 0.9982], ["O", "4e", 0.1653, 0.0208, 0.9042], ["O", "4e", 0.182, 0.0141, 0.1292], ["O", "4e", 0.194, 0.5615, 0.8473], ["O", "4e", 0.2585, 0.0398, 0.4794], ["O", "4e", 0.2702, 0.1856, 0.7322], ["O", "4e", 0.3073, 0.0259, 0.6334], ["O", "4e", 0.3505, 0.5921, 0.5721], ["O", "4e", 0.4036, 0.6558, 0.3555], ["O", "4e", 0.4349, 0.0536, 0.203], ["O", "4e", 0.4353, 0.1551, 0.4246]], "relaxed_in": "r²SCAN+rVV10", "starting_structure": "a measured one from the Crystallography Open Database"}, "ground_state": {"method": "r²SCAN+rVV10", "program": "dft", "energy_above_hull_meV_per_atom": 0, "magnetic_order": "none"}, "notes_on_the_results": {"notes": ["Light that passes straight through the layers has indices of 1.959 and 1.974, which differ by 0.015."]}, "run_times": {"this_property": ["HSE06 single point (76 atoms, 4 k-points): 87 s on 16 vCPUs (Intel Xeon).", "HSE06 DFPT permittivity and Born charges with their ground state (76 atoms, 4 k-points, further k-points of its own for the field's response): 9.1 min on 32 vCPUs (Intel Xeon).", "Together these used 5.2 vCPU-hours."]}}